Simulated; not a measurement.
{"formula": "CaAl4S7", "space_group": "Pmn2_1", "property": "point defect", "of": {"defect": "Ca vacancy"}, "method": {"name": "r²SCAN supercell at one k-point, searched from several starting structures in PBEsol, corrected for its size, and set against HSE06's band edges", "program": "VASP 6.6.1, with our DFT code for the band edges and the permittivity, and pydefect 0.10.1 for the correction"}, "notes": ["Charges from +4 to −2 were calculated, in a supercell of 96 atoms whose images lie 12.5 Å apart. There, at one mean-value k-point, away from Γ, VASP relaxed 47 defect structures with PBEsol, and then, with r²SCAN, the best at each charge that the defect held. A relaxation stops, often at its first step in the second functional, once it is predicted to gain under 4 meV more in the first or 8 meV in the second, and that gain is counted. One that runs out of steps may have up to 50 meV left. The size correction (after Kumagai and Oba) uses a static permittivity of 6.9 to 8.2 by axis.", "At a charge of 0 or above, the vacancy's holes can bond the anions around it in many ways. So further starting structures brought those anions together, or moved one towards the empty site. The most promising new structures, if any, were also relaxed in r²SCAN, and count where it finds them clearly lower. A still lower one isn't ruled out.", "The remaining notes are on the crystal's structure and ground state.", "The gap in r²SCAN is typically 20 to 30% too narrow, by our tests."], "caution": "Some of these results are doubtful; see the notes after them.", "values": {"host_band_gap_eV": 4.52, "stable_charges": [2, -1, -2], "further_charges_may_be_stable": true, "transition_levels": [{"charges": "+2/-1", "above_valence_band_eV": 1.15, "below_conduction_band_eV": 3.37}, {"charges": "-1/-2", "above_valence_band_eV": 1.67, "below_conduction_band_eV": 2.85}], "formation_energy_with_fermi_level_at_valence_band_top_eV": {"+4": 0.12, "+3": -0.44, "+2": -0.52, "+1": 1.2, "0": 1.8, "-1": 2.92, "-2": 4.59}, "formation_energy_with_fermi_level_in_mid_gap_eV": 0.07, "growth_for_these_energies": {"favours_the_defect": "most", "chemical_potentials_from_elements_at_0_K_eV": {"Ca": -5.25}, "in_equilibrium_with": ["the phases into which the crystal would decompose, in its place", "elemental S", "solid Al₂S₃ from the Materials Project", "solid CaAl₂S₄ from the Materials Project"]}, "opposite_growth": {"chemical_potentials_from_elements_at_0_K_eV": {"Ca": -3.18}, "in_equilibrium_with": ["the phases into which the crystal would decompose, in its place", "elemental Al", "solid Al₂S₃ from the Materials Project", "solid CaAl₂S₄ from the Materials Project"], "adds_to_formation_energy_eV": 2.07}, "unpaired_electrons": {"+2": 0, "-1": 1, "-2": 0}, "capture_of_a_carrier": {"charge_before": -1, "captures": "electron", "zero_phonon_line_eV": 2.85, "relaxation_energy_eV": 0.4, "mean_phonon_energy_meV": 48, "huang_rhys_factor": 8.2, "classical_barrier_to_nonradiative_capture_eV": 3.78, "emission_peak_if_radiative_eV": 2.45, "emission_width_at_300_K_eV": 0.38}}, "structure": {"cell": {"a": 15.119, "b": 6.263, "c": 6.065}, "sites": [["Ca", "2a", 0, 0.0793, 0], ["Al", "4b", 0.1203, 0.6522, 0.2228], ["Al", "4b", 0.2493, 0.8352, 0.7341], ["S", "2a", 0, 0.812, 0.3603], ["S", "4b", 0.1184, 0.7286, 0.8612], ["S", "4b", 0.1191, 0.3064, 0.3114], ["S", "4b", 0.2448, 0.8176, 0.3543]], "relaxed_in": "r²SCAN", "starting_structure": "a guess, made by putting other elements into another crystal's structure, and relaxing or resizing it with learned potentials"}, "ground_state": {"method": "r²SCAN", "program": "our DFT code", "energy_above_hull_meV_per_atom": 53, "magnetic_order": "none"}, "notes_on_the_results": {"notes": ["Aligned by the mean electrostatic potential, HSE06's valence-band top lies 0.45 eV below r²SCAN's, and its conduction-band bottom 0.16 eV above r²SCAN's, whose gap is 3.92 eV with the supercell's settings. Unless it is said below, a deep level stays put while those edges move, so its depth changes by that edge's shift.", "The level (+2/−1) takes more than one electron at once (negative U), and there the charge +1 lies 0.57 eV higher and 0 lies 0.02 eV higher.", "At a charge of −2, its 5 nearest S (at first 2.75 to 2.97 Å away) move by up to 0.4 Å outwards and 0.2 Å inwards. At a charge of −1, with one unpaired electron and 56% of the atoms' spin on one S, its 5 nearest S (at first 2.75 to 2.97 Å away) move by up to 0.3 Å outwards and 0.2 Å inwards. At a charge of +2, one S atom nearby moves 2.8 Å, into the empty site, and then has 2 S at 2.09 to 2.13 Å.", "At a charge of 0 it or the atoms near it can rearrange, but the best such structure that was found misses being stable by 0.02 eV where it comes nearest: one S atom nearby moves 1.5 Å towards the site, and then has 1 S at 2.17 Å and 2 Al at 2.26 to 2.50 Å.", "These energies put the crystal 53 meV per atom above its competing phases of other formulas, so it is taken as level with them, which narrows the chemical potentials' range or fixes them.", "At a charge of −1 the defect can capture an electron from the conduction-band bottom, which frees 2.85 eV. The atoms then move, by 1.8 amu^½ Å in mass-weighted distance, and give 0.40 eV to phonons, so the emission peaks at 2.45 eV. Of that relaxation, 0.15 eV is the correction for the cell's size, mostly for the ions' polarisation beyond it. The motion and its forces are only those within the cell. By the forces that set off that motion, the phonons' mean energy is 48 meV, and so the Huang–Rhys factor is 8.2. That makes the band 0.33 eV wide at half its height in the cold, and 0.38 eV at 300 K. The two states' parabolas cross 3.8 eV up, which is the classical barrier to capture without light. Any error in HSE06's gap passes into these energies. Stiff modes rule the phonons' mean energy, so the Huang–Rhys factor is a lower bound. In our tests in GaN, this method's emission peaks were 0.15 to 0.9 eV too low.", "With the Fermi level less than 0.26 eV above the valence-band top, or less than 2.22 eV below the conduction-band bottom, its energy is below zero, so it would form until it had pushed the Fermi level back. No growth is in equilibrium with so unstable a crystal. Its own atoms' chemical potentials are on average 0.05 eV higher than those that are used, and one element's may be many times that, which would shift the formation energies, but not the levels.", "The size correction reaches 2.2 eV, so the energy at a charge of +4 is less sure. Only the nearest neighbours are listed, so longer bonds may be left out. HSE06 often makes so wide a gap too narrow, by a few tenths of an eV or, in the widest, by over 2 eV, so levels may lie further from one edge or both than is given, and one just inside the true gap may be missed. The edges' error also passes into the formation energies of charged states, and of those with a shallow or localised carrier."], "on_the_method": {"known_error": "This sort of defect wasn't checked systematically, but donors' levels deeper than 0.1 eV were 0.4 eV from measured ones on average, and anion vacancies' 0.6 eV; formation energies were 0.5 eV off for Schottky and Frenkel pairs, nearly all in halides, and a like calculation of neutral oxygen vacancies was 0.8 eV off."}}, "run_times": {"this_property": ["Our DFT code, r²SCAN single point (24 atoms, 18 k-points): 22 s on 4 vCPUs (AMD EPYC).", "Our DFT code, HSE06 single point with band energies (24 atoms, 12 k-points, bands at 5 k-points): 2.7 min on 16 vCPUs (AMD EPYC).", "Our DFT code, r²SCAN single point with band energies (24 atoms, 36 k-points, bands at 4 k-points): 35 s on 4 vCPUs (AMD EPYC).", "Our DFT code, r²SCAN DFPT Γ-point phonons, permittivity and Born charges with their ground state (24 atoms, 18 k-points, further k-points of its own for the field's response): 76 s on 16 vCPUs (AMD EPYC).", "pydefect, finite-size charge corrections, 48 runs: 2 to 4 s each on 4 vCPUs, summing to 2.0 min.", "Its runs, timed or not, include those on the perfect crystal, and any on an element, but not those behind its hull of competing phases."]}}